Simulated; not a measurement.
{"formula": "C4H12O6P2", "space_group": "P-1", "property": "orbital make-up of the electronic states", "method": {"name": "r²SCAN+rVV10, with Löwdin's projections of the states", "program": "our DFT code", "known_error": "In our tests on 61 crystals, our DFT code and VASP agreed within 0.05 eV on a centre and 1 point on a share nine times in ten, but another choice of orbitals often changes a share by 10 to 60% of itself, and typically moves a centre by 0.1 eV, or by 0.3 for an early metal's d and 0.7 for a metal's p."}, "notes": ["Our DFT code projects the states on free atoms' orbitals, made orthogonal by Löwdin's method, and our own script averages over energy, so counts and shares are approximate.", "A shell's centre is the mean energy of the middle 80% of its filled states, over all its element's atoms, and its marks are the means around their 10% and 90% points. Its count includes its share of the bonds, so a formally empty shell has one too.", "What a shell has below the lowest energy that is counted, as in the 2s bands of N, O and F, is left out, so its count can be short.", "Energies are from the valence-band top, and states are counted down to −12 eV. A shell may have gaps between its marks, so its centre is a mean and needn't be a level. Weight in a distant band can pull a mark far out, and the centre too.", "The shares of the highest filled and the lowest empty state are means over any states that are degenerate with them. Those within 0.3 eV can differ, since a flatter band nearby can outweigh that state.", "The remaining notes are on the crystal's structure and ground state.", "In a crystal of molecules, the gap in r²SCAN+rVV10 was typically 35 to 45% narrower than by G₀W₀ in our tests."], "caution": "Some of these results are doubtful; see the notes after them.", "values": {"filled_shells": {"C 2p": {"electrons_per_atom": 3.3, "centre_eV": -3.03, "lower_mark_eV": -6.8, "upper_mark_eV": -0.7}, "H 1s": {"electrons_per_atom": 0.6, "centre_eV": -4.26, "lower_mark_eV": -8.7, "upper_mark_eV": -0.9}, "P 3p": {"electrons_per_atom": 1.3, "centre_eV": -4.95, "lower_mark_eV": -8.4, "upper_mark_eV": -2.0}, "O 2p": {"electrons_per_atom": 5.0, "centre_eV": -2.79, "lower_mark_eV": -7.4, "upper_mark_eV": -0.4}}, "shares_within_0.3_eV_of_the_valence_band_top_percent": {"O 2p": 61, "C 2p": 30, "H 1s": 4, "P 3p": 2, "the rest": 4}, "shares_within_0.3_eV_of_the_conduction_band_bottom_percent": {"H 1s": 40, "C 2p": 8, "O 2p": 5, "P 3p": 4, "the rest": 44}, "shares_of_the_highest_filled_state_percent": {"O 2p": 45, "C 2p": 43, "H 1s": 5, "P 3p": 2, "the rest": 5}, "shares_of_the_lowest_empty_state_percent": {"H 1s": 41, "C 2p": 9, "O 2p": 4, "P 3p": 3, "the rest": 43}}, "structure": {"cell": {"a": 5.787, "b": 8.994, "c": 9.278, "alpha": 62.4, "beta": 87.35, "gamma": 88.7}, "sites": [["C", "2i", 0.0788, 0.0252, 0.0485], ["C", "2i", 0.212, 0.1853, 0.9371], ["C", "2i", 0.3866, 0.5362, 0.515], ["C", "2i", 0.4293, 0.6944, 0.5316], ["H", "2i", 0.0356, 0.3653, 0.1807], ["H", "2i", 0.0247, 0.9566, 0.8592], ["H", "2i", 0.1017, 0.0933, 0.5526], ["H", "2i", 0.0941, 0.2896, 0.8711], ["H", "2i", 0.2003, 0.9234, 0.1136], ["H", "2i", 0.2723, 0.565, 0.4146], ["H", "2i", 0.2983, 0.4421, 0.6252], ["H", "2i", 0.3182, 0.1652, 0.847], ["H", "2i", 0.3669, 0.5285, 0.0941], ["H", "2i", 0.3889, 0.9112, 0.7476], ["H", "2i", 0.436, 0.3267, 0.3819], ["H", "2i", 0.4879, 0.798, 0.4154], ["P", "2i", 0.1837, 0.7686, 0.6003], ["P", "2i", 0.4034, 0.2531, 0.04], ["O", "2i", 0.0159, 0.2034, 0.517], ["O", "2i", 0.1176, 0.6201, 0.7713], ["O", "2i", 0.2353, 0.9275, 0.611], ["O", "2i", 0.2899, 0.3503, 0.1204], ["O", "2i", 0.4041, 0.6399, 0.0886], ["O", "2i", 0.5138, 0.0856, 0.1656]], "relaxed_in": "r²SCAN+rVV10", "starting_structure": "a measured one from the Crystallography Open Database"}, "ground_state": {"method": "r²SCAN+rVV10", "program": "our DFT code", "energy_above_hull_meV_per_atom": 18, "magnetic_order": "none"}, "notes_on_the_results": {"notes": ["The rest of the states lies in shells that aren't named, such as most elements' outer s, or in no orbital, as between the atoms. At the conduction-band bottom it is so large that the named shells are a poor description.", "The remaining notes are on the crystal's structure and ground state.", "Its volume ends 6% smaller than in the measured structure from which it began. The calculation leaves out thermal and zero-point expansion."]}, "run_times": {"this_property": ["Our DFT code, r²SCAN+rVV10 single point with density of states (48 atoms, 60 k-points, 490-point k-mesh for the density of states): 80 s on 16 vCPUs (AMD EPYC)."]}}